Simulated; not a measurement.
{"material": "amorphous SiO₂/largely crystalline HfO₂ with an oxide layer of 75% P and 25% In", "family": "dipole layers between amorphous silica and largely crystalline hafnia", "design": {"dopant": "P", "codopant": "In", "share": 25}, "added_cations_1e14_per_cm2": {"In": 1.81, "P": 5.44}, "method": "Learned potentials made this structure. NEP89 quenched the two films, and PET-MAD relaxed them, and then, with every mass set to 25 u, melted the middle of the stack at 5000 K, held it at 3200 K for 4.5 ps, cooled it to 1400 K in 9 ps and then to 100 K, and relaxed it. r²SCAN at 500 eV (PAW, Γ point, dipole correction) then relaxed it for up to 12 steps, towards 0.12 eV/Å. Atoms tagged 0 stayed where the potentials put them, and those tagged 2 moved as one body. The undoped stacks' and crystalline oxides' values were calculated beforehand in the DFT code, with the same PAW files. A threshold shift is the vacuum step of a blank, which is the same stack with a layer of HfO₂, less this stack's. In trials with P alone, no chain of bonds joined the silica to the hafnia in 3 of 16 cells. The shift of such a cell is that of two separate faces with the oxide between them, and not of a bonded gate stack.", "check_against_measurements": "This method missed its check: for six elements, differences between mean shifts were 0.32 V off, where 0.25 was allowed and predicting no change gives 0.44. That supports a large change's direction, and not its size. The other quantities are unchecked. No measured shift was compared for In. No measured shift was compared for P.", "limits": "There is no silicon channel, gate metal or fixed charge, and the layer was put at the interface by hand. The potentials have no explicit long-range electrostatics. PET-MAD's energies favour large dipoles more than r²SCAN's do, so it probably exaggerates differences between layers. The slab's free faces can set its gap. The melt's height is fixed by an assumed volume for each oxide, which the added thickness mostly repeats.", "note": "This is one small glass. Its step scatters from glass to glass by 0.6 to 1.2 V, depending on the layer, so only the mean of many is a prediction. A state's shares are as the DFT code divides it among the atoms, and another division would give other shares.", "zero_of_the_shifts": "The blank only adds HfO₂ to HfO₂, which should shift nothing, yet its vacuum step lies 0.26 ± 0.05 V from that of the stack with no layer, for an unknown cause. So the zero of these shifts is unsure by about that much, and those from the blank were mostly more negative than the measured ones.", "threshold_shift_of_all_cells_V": {"mean": -0.354, "standard_error": 0.098, "cells": 124, "mean_from_the_stack_with_no_layer": -0.081}, "r2SCAN": {"vacuum_step_hafnia_less_silica_eV": -1.107, "slab_gap_eV": 3.329, "highest_filled_state_shares": {"O": 0.95, "Si": 0.0, "Hf": 0.05, "P": 0.0, "In": 0.0}, "lowest_empty_state_shares": {"O": 0.53, "Si": 0.03, "Hf": 0.04, "P": 0.04, "In": 0.36}, "threshold_shift_V": 0.359, "largest_force_left_eV_per_angstrom": 0.089, "dopants": {"In": {"effective_coordination_number": 4.22, "oxygen_bond_angstrom": 2.079, "share_of_its_oxygens_on_Si": 0.25, "share_of_its_oxygens_on_Hf": 0.25}, "P": {"effective_coordination_number": 3.91, "oxygen_bond_angstrom": 1.536, "share_of_its_oxygens_on_Si": 0.17, "share_of_its_oxygens_on_Hf": 0.57}}, "Si_O_Si_bridges": 45, "oxygens_on_one_Si": 7, "O_O_bonds": 0}, "structure_from_the_learned_potentials": {"cell_angstrom": [10.5, 10.5, 30.0], "elements": "O Si Si O Si Si O O O O O O O O Si Si O Si O O Si O Si O O O O O O O O O Si Si Si Si O Si O O O O O O O O O Si Si Si O O Si O Si Si Si O O Si O Si O O O O O O O O Si O O O O Hf O Hf Hf O O Hf O O Hf O O O O O O O O O Hf O O O O Hf Hf O Hf Hf Hf O O Hf O Hf O O Hf Hf Hf O Hf O Hf Hf O Hf O O O O O O O O O O O O Hf O O Hf O O Hf Hf O O O P O O P P O O In O P O O O O O In O P O O O O O O P", "tags": "00111101010010011110101010000111100000111001111110000100010111100000100121211221211121122222111212121221122221222221121211111112212111122221121211111111111111111111111111", "positions_angstrom": [[3.792, 8.636, 7.717], [7.759, 6.128, 5.984], [9.754, 1.147, 9.525], [4.981, 9.675, 12.252], [0.009, 8.723, 8.994], [1.28, 8.187, 11.834], [2.529, 9.743, 5.788], [4.111, 5.259, 9.956], [0.84, 8.974, 7.592], [9.62, 7.376, 8.995], [9.82, 1.981, 8.12], [0.315, 0.647, 6.1], [0.91, 8.619, 10.328], [5.934, 2.507, 5.694], [5.158, 8.145, 8.459], [4.702, 0.587, 11.428], [7.983, 3.451, 11.891], [3.166, 1.342, 9.064], [2.678, 2.842, 9.5], [5.305, 6.587, 8.076], [3.497, 3.262, 12.811], [7.894, 6.068, 7.595], [5.038, 5.406, 11.312], [7.062, 10.428, 5.648], [6.632, 3.153, 9.603], [6.581, 5.103, 5.536], [7.075, 1.338, 7.846], [5.059, 8.904, 5.411], [7.426, 7.683, 5.575], [4.969, 8.4, 10.031], [2.873, 8.328, 11.865], [8.622, 1.347, 10.661], [7.522, 4.173, 10.523], [0.003, 4.905, 6.123], [1.467, 10.311, 6.873], [2.9, 5.617, 5.917], [6.392, 8.9, 7.716], [5.436, 4.038, 6.002], [4.781, 4.099, 12.251], [4.874, 6.819, 12.101], [5.969, 0.845, 10.458], [0.161, 3.307, 5.97], [8.515, 2.015, 5.797], [6.56, 5.419, 10.827], [0.579, 9.02, 12.995], [3.822, 0.62, 15.061], [0.928, 4.337, 10.95], [8.396, 1.901, 12.2], [6.099, 1.714, 9.08], [7.073, 1.446, 6.228], [10.377, 5.223, 7.722], [4.625, 1.343, 8.426], [3.629, 8.592, 6.082], [8.787, 4.831, 9.746], [6.535, 8.962, 6.077], [9.963, 1.967, 6.5], [4.356, 5.309, 8.341], [2.284, 2.48, 12.069], [9.2, 5.596, 5.402], [1.562, 2.842, 10.679], [3.372, 0.496, 10.471], [4.435, 8.271, 11.562], [9.65, 10.083, 9.152], [1.372, 5.433, 5.449], [4.016, 4.548, 5.33], [2.956, 5.472, 7.543], [5.168, 4.098, 7.617], [2.117, 0.875, 7.947], [0.57, 1.644, 10.334], [3.246, 7.139, 5.51], [9.157, 5.873, 8.575], [9.672, 1.825, 13.2], [4.297, 7.43, 24.67], [8.524, 3.514, 16.087], [0.8, 10.244, 24.625], [5.815, 6.725, 20.85], [2.995, 10.107, 19.779], [0.799, 3.624, 23.135], [4.3, 8.876, 23.148], [8.596, 1.504, 19.858], [6.051, 5.039, 22.653], [2.435, 8.238, 20.217], [7.427, 5.413, 17.465], [9.615, 9.345, 18.872], [4.298, 3.623, 23.137], [2.416, 7.747, 18.262], [1.242, 6.392, 20.517], [6.051, 10.289, 22.663], [0.798, 4.989, 24.61], [7.796, 10.243, 24.624], [7.801, 4.99, 24.61], [2.549, 5.038, 22.654], [4.882, 4.922, 16.872], [0.792, 9.025, 21.082], [2.57, 1.115, 20.897], [7.796, 2.186, 24.666], [9.293, 3.869, 18.993], [7.796, 7.43, 24.668], [8.04, 9.034, 20.918], [6.048, 6.286, 24.24], [5.815, 0.929, 14.316], [4.297, 2.184, 24.668], [0.799, 8.877, 23.15], [9.473, 5.096, 17.132], [2.566, 4.689, 20.419], [2.549, 2.509, 22.853], [9.549, 7.763, 22.858], [7.799, 8.877, 23.149], [9.547, 10.289, 22.668], [8.296, 7.922, 19.198], [6.048, 7.762, 22.857], [2.548, 10.29, 22.665], [9.548, 6.284, 24.24], [9.547, 1.042, 24.249], [2.548, 6.285, 24.24], [0.723, 3.931, 21.058], [9.896, 5.416, 20.532], [0.799, 2.186, 24.664], [9.708, 10.378, 20.511], [6.048, 1.038, 24.247], [2.944, 2.363, 16.729], [6.617, 3.655, 16.837], [4.279, 7.912, 16.62], [4.317, 8.137, 21.085], [8.001, 6.415, 20.651], [3.5, 2.896, 20.647], [5.959, 2.492, 15.375], [9.548, 2.51, 22.854], [4.303, 10.242, 24.622], [2.37, 6.411, 16.146], [4.3, 4.989, 24.61], [6.212, 7.409, 18.964], [7.667, 8.37, 17.024], [0.726, 1.225, 20.587], [5.9, 6.746, 17.033], [9.549, 5.038, 22.652], [6.047, 2.51, 22.854], [7.797, 3.625, 23.135], [2.549, 7.764, 22.858], [4.395, 5.542, 20.367], [2.663, 4.465, 16.694], [2.548, 1.04, 24.248], [9.7, 6.439, 18.657], [0.799, 7.43, 24.669], [3.19, 3.04, 14.456], [8.179, 2.934, 19.641], [0.911, 6.573, 11.999], [6.872, 10.178, 15.528], [8.064, 6.711, 14.506], [1.122, 5.09, 12.339], [2.216, 4.609, 18.486], [2.569, 4.848, 12.803], [10.122, 3.104, 14.693], [8.228, 8.34, 14.541], [2.85, 1.737, 15.35], [0.647, 4.157, 16.227], [4.532, 1.674, 12.664], [2.006, 8.899, 16.054], [7.207, 1.112, 12.965], [0.124, 4.628, 13.346], [0.641, 9.805, 14.826], [6.979, 2.891, 18.647], [2.744, 7.776, 16.763], [1.385, 1.313, 15.02], [8.197, 6.238, 13.14], [7.878, 3.663, 20.944], [9.379, 10.012, 15.918], [6.664, 6.532, 15.166], [9.164, 6.276, 15.529], [8.057, 9.255, 15.815]]}, "structure_after_r2SCAN": {"cell_angstrom": [10.5, 10.5, 30.0], "elements": "O Si Si O Si Si O O O O O O O O Si Si O Si O O Si O Si O O O O O O O O O Si Si Si Si O Si O O O O O O O O O Si Si Si O O Si O Si Si Si O O Si O Si O O O O O O O O Si O O O O Hf O Hf Hf O O Hf O O Hf O O O O O O O O O Hf O O O O Hf Hf O Hf Hf Hf O O Hf O Hf O O Hf Hf Hf O Hf O Hf Hf O Hf O O O O O O O O O O O O Hf O O Hf O O Hf Hf O O O P O O P P O O In O P O O O O O In O P O O O O O O P", "tags": "00111101010010011110101010000111100000111001111110000100010111100000100121211221211121122222111212121221122221222221121211111112212111122221121211111111111111111111111111", "positions_angstrom": [[3.792, 8.636, 7.717], [7.759, 6.128, 5.984], [9.759, 1.131, 9.502], [4.994, 9.692, 12.251], [0.013, 8.712, 8.978], [1.317, 8.19, 11.74], [2.529, 9.743, 5.788], [4.111, 5.271, 9.954], [0.84, 8.974, 7.592], [9.616, 7.372, 9.005], [9.82, 1.981, 8.12], [0.315, 0.647, 6.1], [1.017, 8.614, 10.224], [5.934, 2.507, 5.694], [5.158, 8.145, 8.459], [4.702, 0.57, 11.377], [7.998, 3.455, 11.884], [3.171, 1.323, 9.055], [2.702, 2.826, 9.482], [5.305, 6.587, 8.076], [3.504, 3.285, 12.724], [7.894, 6.068, 7.595], [5.059, 5.426, 11.292], [7.062, 10.428, 5.648], [6.603, 3.144, 9.627], [6.581, 5.103, 5.536], [7.075, 1.338, 7.846], [5.059, 8.904, 5.411], [7.426, 7.683, 5.575], [4.981, 8.408, 10.029], [2.904, 8.331, 11.868], [8.597, 1.384, 10.579], [7.527, 4.17, 10.514], [0.003, 4.905, 6.123], [1.467, 10.311, 6.873], [2.9, 5.617, 5.917], [6.392, 8.9, 7.716], [5.436, 4.038, 6.002], [4.805, 4.122, 12.226], [4.907, 6.829, 12.098], [5.976, 0.786, 10.415], [0.161, 3.307, 5.97], [8.515, 2.015, 5.797], [6.575, 5.426, 10.8], [0.558, 9.046, 12.837], [3.845, 0.654, 14.962], [0.97, 4.348, 10.817], [8.413, 1.891, 12.13], [6.101, 1.705, 9.076], [7.073, 1.446, 6.228], [10.377, 5.223, 7.722], [4.625, 1.343, 8.426], [3.629, 8.592, 6.082], [8.789, 4.807, 9.723], [6.535, 8.962, 6.077], [9.963, 1.967, 6.5], [4.356, 5.309, 8.341], [2.265, 2.488, 12.035], [9.2, 5.596, 5.402], [1.559, 2.829, 10.629], [3.362, 0.458, 10.445], [4.462, 8.277, 11.563], [9.647, 10.063, 9.161], [1.372, 5.433, 5.449], [4.016, 4.548, 5.33], [2.956, 5.472, 7.543], [5.168, 4.098, 7.617], [2.117, 0.875, 7.947], [0.58, 1.616, 10.312], [3.246, 7.139, 5.51], [9.157, 5.873, 8.575], [9.726, 1.745, 13.063], [4.541, 7.494, 24.247], [8.653, 3.594, 15.772], [1.043, 10.308, 24.202], [6.048, 6.806, 20.447], [3.22, 10.18, 19.354], [1.043, 3.688, 22.712], [4.543, 8.94, 22.725], [8.86, 1.581, 19.412], [6.295, 5.103, 22.23], [2.678, 8.32, 19.815], [7.595, 5.525, 17.063], [9.85, 9.41, 18.459], [4.542, 3.687, 22.714], [2.672, 7.802, 17.872], [1.461, 6.469, 20.123], [6.295, 10.353, 22.24], [1.042, 5.054, 24.187], [8.04, 10.308, 24.201], [8.045, 5.055, 24.187], [2.793, 5.102, 22.231], [5.05, 5.042, 16.474], [1.026, 9.101, 20.662], [2.819, 1.193, 20.478], [8.04, 2.25, 24.243], [9.505, 3.951, 18.562], [8.04, 7.495, 24.246], [8.273, 9.121, 20.506], [6.292, 6.35, 23.817], [5.82, 0.933, 14.191], [4.54, 2.248, 24.245], [1.043, 8.942, 22.727], [9.647, 5.224, 16.735], [2.8, 4.769, 20.014], [2.793, 2.573, 22.43], [9.793, 7.827, 22.435], [8.042, 8.941, 22.726], [9.791, 10.354, 22.245], [8.514, 8.003, 18.807], [6.292, 7.827, 22.434], [2.792, 10.354, 22.243], [9.792, 6.348, 23.817], [9.791, 1.106, 23.826], [2.792, 6.35, 23.817], [0.954, 3.997, 20.629], [10.13, 5.481, 20.133], [1.042, 2.25, 24.242], [9.958, 10.45, 20.092], [6.292, 1.102, 23.824], [3.01, 2.426, 16.637], [6.772, 3.746, 16.53], [4.454, 8.022, 16.158], [4.561, 8.232, 20.673], [8.219, 6.491, 20.258], [3.747, 2.983, 20.235], [6.009, 2.521, 15.18], [9.791, 2.575, 22.432], [4.546, 10.306, 24.199], [2.543, 6.505, 15.736], [4.543, 5.054, 24.187], [6.409, 7.492, 18.567], [7.879, 8.423, 16.706], [0.978, 1.298, 20.19], [6.073, 6.854, 16.642], [9.793, 5.102, 22.23], [6.29, 2.574, 22.431], [8.041, 3.689, 22.713], [2.793, 7.828, 22.435], [4.614, 5.64, 19.965], [2.849, 4.576, 16.299], [2.792, 1.105, 23.825], [9.914, 6.52, 18.259], [1.042, 7.494, 24.246], [3.259, 3.089, 14.376], [8.424, 3.01, 19.237], [0.951, 6.582, 11.87], [6.92, 10.214, 15.358], [8.263, 6.917, 14.126], [1.127, 5.101, 12.206], [2.441, 4.775, 18.087], [2.564, 4.856, 12.709], [10.275, 3.049, 14.506], [8.431, 8.55, 14.242], [2.904, 1.781, 15.281], [0.813, 4.256, 15.898], [4.528, 1.704, 12.558], [2.128, 8.979, 15.721], [7.218, 1.095, 12.854], [0.084, 4.616, 13.151], [0.683, 9.911, 14.614], [7.167, 2.988, 18.32], [2.929, 7.862, 16.364], [1.437, 1.397, 14.906], [8.414, 6.532, 12.734], [8.159, 3.731, 20.549], [9.438, 10.244, 15.689], [6.858, 6.721, 14.766], [9.341, 6.427, 15.139], [8.186, 9.391, 15.55]]}, "run_times": ["melt and quench of 2 cells with the learned potential PET-MAD, 64 runs (170 atoms): 2,141 to 4,055 s each on 4 vCPUs (AMD EPYC, Intel Xeon).", "r²SCAN relaxation, 128 runs (170 atoms): 120 to 1,456 s each on 16 vCPUs (AMD EPYC, Intel Xeon).", "HSE06 single point, 4 runs (170 atoms): 403 to 1,291 s each on 16 vCPUs (AMD EPYC, Intel Xeon)."]}